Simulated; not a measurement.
{"formula": "Zr2Fe3Ru", "space_group": "P6_3/mmc", "property": "magnetic moments under pressure", "method": {"name": "r²SCAN, from cells of slightly less and more volume with the shape and atoms relaxed, at 0 K", "program": "dft", "known_error": "In our tests of r²SCAN on three strongly magnetic metals, the net moment's fall with pressure was within 12% of the measured one in two of them, but three times too small in YFe₂, and in 29 crystals whose d ln m/d ln V was 1 or more, another meta-GGA found no magnetic order in half, and typically differed by a factor of two in the rest."}, "notes": ["The remaining notes are on the crystal's structure and ground state.", "r²SCAN puts the magnetic metals Cr, Fe and Co too low in energy beside many of their compounds, so one that has been made can seem unstable, most of all where that element is among its competing phases.", "r²SCAN can give a metal moments that are too large, or that the real one lacks, and can choose the wrong order."], "structure": {"cell": {"a": 5.028, "c": 8.423}, "sites": [["Zr", "4f", "1/3", "2/3", 0.0617], ["Fe", "6h", 0.8302, 0.6604, 0.25], ["Ru", "2a", 0, 0, 0]], "relaxed_in": "r²SCAN", "starting_structure": "a calculated one from the Alexandria database"}, "values": {"log_moment_slope_with_log_volume": 1.36, "hydrostatic_bulk_modulus_GPa": 152}, "ground_state": {"method": "r²SCAN", "program": "dft", "energy_above_hull_meV_per_atom": 80, "magnetic_order": "ferrimagnetic"}, "notes_on_the_results": {"notes": ["With 2% less and more volume (steps of 0.02 in ln V), and the shape and atoms relaxed, in the same magnetic order, the pressure changes by +3.22 and −2.88 GPa, which is a bulk modulus of 152 GPa. Each 1% of volume changes a by 0.35% and c by 0.30%.", "The integral of the spin density's size, which is 1.80 μB per atom, changes by −2.65% when squeezed and by +2.80% when stretched, so d ln m/d ln V is 1.36. The net moment changes by −0.094 and +0.116 μB per formula unit."]}, "run_times": {"this_property": ["r²SCAN relaxation in a fixed cell, 5 runs (12 atoms, 600 k-points, spin-polarised): from 9 s (1 step) to 43 s (3 steps) on 16 vCPUs, summing to 2.5 min."]}}